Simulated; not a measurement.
{"formula": "Mg5Pt2Ag", "space_group": "Pbam", "property": "optical response and colour of a metal", "method": {"name": "r²SCAN", "program": "dft", "known_error": "In our tests on 21 metals, its reflectance near 633 nm missed the measured one by 4 percentage points in the median, but by 19 to 28 in copper, TiN and AuAl₂, and in an earlier test by 38 in VN."}, "notes": ["The spectrum is that of independent particles, without local fields or spin–orbit coupling. The free electrons' damping isn't calculated, but taken as 0.1 eV. The transitions between bands are smeared by 0.1 eV, and their lifetimes, which would smooth peaks and dips, are left out.", "A reflectance is a flat surface's at normal incidence, and the colour is that of its mirror reflection in daylight. They and ε are means over polarisations. The film is free-standing and has that mean ε, and the sunlight is AM1.5G. The sphere is far smaller than the wavelength, and a value for a range is a mean over photon energy.", "The lowest plasmon is taken as the first energy at which ε₁ rises through zero with an ε₂ under 2, or under 5 if that zero is sharp. The strongest peak of energy loss can lie far higher. Over 8 eV ε₁ often grazes zero, so the plasmon can be many eV wide, and another zero could have counted. Its energy hasn't been tested against measurement."], "structure": {"cell": {"a": 5.683, "b": 11.257, "c": 4.292}, "sites": [["Mg", "2a", 0, 0, 0], ["Mg", "4g", 0.0738, 0.2598, 0], ["Mg", "4h", 0.2004, 0.613, 0.5], ["Pt", "4h", 0.1886, 0.8628, 0.5], ["Ag", "2c", 0, 0.5, 0]], "relaxed_in": "r²SCAN", "starting_structure": "a calculated one from the Alexandria database"}, "values": {"unscreened_plasma_energy_of_free_electrons_eV": 5.58, "least_unscreened_plasma_energy_over_polarisations_eV": 5.36, "polarisation_of_plasmon_and_onset": "none, as they are those of the mean ε", "lowest_plasmon_eV": 10.68, "interband_onset_eV": null, "reflectance_percent": {"450 nm": 67, "550 nm": 80, "633 nm": 84, "650 nm": 84}, "permittivity_at_633_nm": {"ε1": -20, "ε2": 9.1}, "interband_ε2": {"0.5 eV": 146, "0.75 eV": 84, "1 eV": 54, "1.25 eV": 30, "1.5 eV": 19, "2 eV": 8.2, "3 eV": 5.4, "5 eV": 3.6}, "plasmonic_quality_−ε1/ε2_at_633_nm": 2.2, "colour_CIELAB": {"L*": 92, "a*": -2, "b*": 10, "C*": 11}, "sunlight_absorbed_by_an_opaque_piece_percent": 20, "daylight_through_a_10_nm_film_percent": 37, "width_of_hyperbolic_range_eV": 0.0, "absorption_of_a_small_sphere_in_water_um2_per_um3": {"400 to 700 nm": 25, "700 to 1350 nm": 1.9}, "mean_interband_ε2_from_800_to_2500_nm": 59}, "ground_state": {"method": "r²SCAN", "program": "dft", "energy_above_hull_meV_per_atom": 75, "magnetic_order": "none"}, "notes_on_the_results": {"notes": ["The free electrons' plasma energy is 5.58 eV (5.4 along a, 5.4 along b and 5.9 along c). The mean ε₁ first rises through zero at 8.82 eV, but with an ε₂ of 2.0 that is too damped to count as a plasmon. With such a loss a zero counts only if its width is under a fifth of its energy, and this one's width is more than that energy. The lowest zero that is sharp, or has little loss, is the plasmon at 10.68 eV.", "Up to 8 eV, the mean ε₂ of the transitions between bands has a local peak of 7.0 at 3.9 eV. It is already over 1 at 0.3 eV, the lowest energy that is looked at, so no onset is given. A clear window, in which it stays under 1 just above the plasmon, is looked for only where the plasmon lies under 5 eV.", "At 633 nm, depending on the polarisation, it reflects 85% along a, 85% along b and 82% along c, a contrast of 3 points.", "The absorption of a small sphere of it in water has no strong, clear peak between 0.5 and 5 eV, but rises to 140 μm² per μm³ by 5 eV. The sphere's plasmon needs ε₁ near −3.5 and a small ε₂."]}, "run_times": {"this_property": ["r²SCAN single point with independent-particle optics (16 atoms, 216 k-points, 210 bands, k·p interpolation between the k-points): 2.7 min on 4 vCPUs (Intel Xeon)."]}}